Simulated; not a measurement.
{"material": "amorphous SiO₂/largely crystalline HfO₂ with an oxide layer of 75% Pm and 25% W", "family": "dipole layers between amorphous silica and largely crystalline hafnia", "design": {"dopant": "W", "codopant": "Pm", "share": 75}, "added_cations_1e14_per_cm2": {"Pm": 5.44, "W": 1.81}, "method": "Learned potentials made this structure. NEP89 quenched the two films, and PET-MAD relaxed them, and then, with every mass set to 25 u, melted the middle of the stack at 5000 K, held it at 3200 K for 4.5 ps, cooled it to 1400 K in 9 ps and then to 100 K, and relaxed it. r²SCAN in our DFT code at 500 eV (PAW, Γ point, dipole correction) then relaxed it for up to 12 steps, towards 0.12 eV/Å. Atoms tagged 0 stayed where the potentials put them, and those tagged 2 moved as one body. The undoped stacks' and crystalline oxides' values were calculated beforehand in our DFT code, with the same PAW files. A threshold shift is the vacuum step of a blank, which is the same stack with a layer of HfO₂, less this stack's. The learned potential is poor for open 4f shells, so it melted La in place of Pm, and only the DFT relaxation tells the two apart. There Pm is trivalent, with its 4f electrons held in the core, so their levels are left out of the gap.", "check_against_measurements": "This method missed its check: for six elements, differences between mean shifts were 0.32 V off, where 0.25 was allowed and predicting no change gives 0.44. That supports a large change's direction, and not its size. The other quantities are unchecked. No measured shift was compared for Pm. No measured shift was compared for W.", "limits": "There is no silicon channel, gate metal or fixed charge, and the layer was put at the interface by hand. The potentials have no explicit long-range electrostatics. PET-MAD's energies favour large dipoles more than r²SCAN's do, so it probably exaggerates differences between layers. The slab's free faces can set its gap. The melt's height is fixed by an assumed volume for each oxide, which the added thickness mostly repeats.", "note": "This is one small glass. Its step scatters from glass to glass by 0.6 to 1.2 V, depending on the layer, so only the mean of many is a prediction. A state's shares are as our DFT code divides it among the atoms, and another division would give other shares.", "caution": "Some of these results are doubtful; see the notes after them.", "zero_of_the_shifts": "The blank only adds HfO₂ to HfO₂, which should shift nothing, yet its vacuum step lies 0.26 ± 0.05 V from that of the stack with no layer, for an unknown cause. So the zero of these shifts is unsure by about that much, and those from the blank were mostly more negative than the measured ones.", "threshold_shift_of_all_cells_V": {"mean": -0.418, "standard_error": 0.075, "cells": 128, "mean_from_the_stack_with_no_layer": -0.153}, "r2SCAN": {"vacuum_step_hafnia_less_silica_eV": -1.41, "slab_gap_eV": 3.596, "highest_filled_state_shares": {"Si": 0.0, "O": 0.95, "Hf": 0.0, "Pm": 0.03, "W": 0.01}, "lowest_empty_state_shares": {"Si": 0.02, "O": 0.4, "Hf": 0.0, "Pm": 0.04, "W": 0.54}, "threshold_shift_V": -0.732, "largest_force_left_eV_per_angstrom": 0.092, "dopants": {"Pm": {"effective_coordination_number": 5.67, "oxygen_bond_angstrom": 2.383, "share_of_its_oxygens_on_Si": 0.43, "share_of_its_oxygens_on_Hf": 0.39}, "W": {"effective_coordination_number": 4.35, "oxygen_bond_angstrom": 1.82, "share_of_its_oxygens_on_Si": 0.33, "share_of_its_oxygens_on_Hf": 0.11}}, "Si_O_Si_bridges": 41, "oxygens_on_one_Si": 14, "O_O_bonds": 0}, "structure_from_the_learned_potentials": {"cell_angstrom": [10.5, 10.5, 30.0], "elements": "Si Si O O O Si O Si Si O O Si O O Si O O O O O O Si O O Si Si Si Si O O O Si O O O O Si O Si O O O O O Si O O O Si O O Si O Si O O Si O O O Si O Si O O O O O Si O Si O Hf O Hf O O O O O O O O O Hf Hf Hf Hf O O O O O O O Hf Hf Hf O O O O O Hf Hf O O O O Hf O Hf O O O Hf O Hf Hf O Hf O O Hf O O O O Hf Hf Hf O Hf O O O O O Hf O Hf O O O O O O Pm W Pm O O Pm O Pm W O Pm O O O O O O O Pm O", "tags": "11010011101110000100101101000010011000100000001101111100010111110011101111111111112121212122211211222122222122221212212212121221212111212111122211111111111111111111111", "positions_angstrom": [[5.977, 9.594, 16.156], [5.676, 7.504, 9.584], [6.332, 1.3, 5.309], [0.846, 4.233, 14.917], [5.314, 8.679, 8.516], [4.929, 1.329, 6.163], [3.996, 2.22, 11.137], [8.111, 3.395, 10.618], [9.451, 7.199, 14.623], [9.841, 3.925, 7.036], [6.699, 2.668, 10.978], [6.142, 1.731, 14.642], [0.0, 5.816, 11.424], [1.359, 10.039, 5.556], [8.41, 9.022, 7.503], [3.289, 8.158, 5.736], [5.456, 6.79, 6.532], [8.139, 4.736, 11.533], [3.045, 9.826, 7.749], [9.927, 9.384, 7.074], [4.473, 6.58, 10.107], [8.284, 3.799, 7.498], [1.555, 1.143, 10.736], [6.307, 0.058, 14.84], [10.483, 0.13, 6.201], [8.989, 6.069, 11.863], [7.74, 1.018, 6.083], [6.879, 6.454, 7.227], [4.402, 2.863, 6.243], [0.426, 1.409, 7.071], [9.411, 2.395, 10.956], [3.821, 6.833, 6.515], [3.861, 0.31, 5.472], [5.074, 4.198, 12.462], [6.087, 5.336, 14.702], [8.003, 7.577, 6.898], [0.567, 2.962, 7.462], [3.082, 6.84, 7.993], [0.552, 2.434, 10.594], [7.867, 2.301, 7.07], [8.279, 9.181, 9.095], [9.19, 0.723, 5.33], [6.716, 6.516, 8.846], [3.444, 5.372, 5.889], [4.472, 10.071, 8.522], [1.948, 3.514, 6.888], [5.194, 2.277, 15.792], [4.002, 10.426, 10.034], [2.856, 9.693, 6.118], [8.761, 6.239, 13.474], [4.959, 6.81, 12.83], [3.41, 5.788, 9.172], [6.334, 8.354, 10.794], [4.968, 5.399, 13.548], [8.104, 3.951, 9.09], [0.556, 2.949, 9.08], [3.469, 4.04, 6.838], [0.556, 7.032, 14.276], [7.447, 10.14, 6.865], [7.179, 9.594, 17.224], [5.337, 2.723, 11.891], [3.253, 10.48, 12.507], [1.43, 5.106, 11.485], [8.939, 8.705, 14.64], [3.98, 4.497, 8.343], [5.157, 0.792, 7.696], [2.165, 5.409, 10.083], [8.092, 9.939, 11.778], [3.136, 0.814, 11.141], [7.414, 4.981, 6.802], [7.948, 8.818, 10.674], [8.656, 7.416, 11.065], [7.556, 6.769, 20.557], [0.892, 8.234, 18.922], [4.137, 1.417, 20.597], [3.106, 8.55, 14.233], [6.862, 10.36, 20.123], [4.399, 10.155, 19.818], [9.566, 0.351, 20.036], [2.625, 3.241, 17.342], [6.339, 4.752, 17.447], [4.631, 2.349, 18.851], [2.437, 9.642, 24.682], [5.846, 5.426, 20.7], [2.435, 2.958, 23.157], [2.266, 4.092, 19.24], [5.934, 8.206, 23.162], [9.429, 3.814, 19.088], [4.185, 6.803, 22.676], [5.915, 2.537, 21.035], [9.436, 9.638, 24.687], [7.685, 9.325, 22.87], [2.434, 1.581, 24.629], [9.437, 7.549, 21.006], [0.672, 2.601, 18.994], [4.187, 0.292, 24.254], [7.862, 1.394, 20.566], [6.049, 3.99, 19.256], [2.435, 6.832, 24.632], [0.685, 9.325, 22.867], [0.688, 6.804, 22.676], [2.203, 0.205, 20.68], [0.685, 4.075, 22.864], [5.935, 2.958, 23.157], [7.686, 0.291, 24.255], [2.433, 4.39, 24.683], [7.684, 6.805, 22.676], [2.414, 5.556, 20.72], [4.184, 1.554, 22.673], [7.686, 5.541, 24.256], [0.688, 1.553, 22.671], [9.436, 2.957, 23.156], [7.66, 2.618, 19.011], [5.937, 4.386, 24.686], [5.846, 7.968, 20.954], [4.185, 5.542, 24.258], [7.687, 1.553, 22.672], [5.978, 9.108, 18.973], [0.686, 5.541, 24.254], [9.436, 6.828, 24.63], [0.617, 1.37, 20.58], [4.186, 4.076, 22.869], [2.514, 8.044, 20.977], [9.436, 8.207, 23.161], [9.503, 2.812, 21.038], [4.188, 9.328, 22.865], [9.435, 1.577, 24.625], [8.041, 5.082, 19.644], [2.436, 8.208, 23.16], [2.606, 9.341, 19.192], [0.686, 0.292, 24.253], [4.174, 7.812, 18.766], [4.168, 6.571, 20.483], [0.463, 5.224, 19.26], [5.935, 9.636, 24.691], [1.153, 9.267, 15.92], [9.436, 4.388, 24.684], [2.542, 2.795, 20.857], [3.801, 1.59, 17.114], [4.091, 5.04, 18.915], [0.797, 6.908, 20.453], [5.936, 1.576, 24.624], [7.686, 4.076, 22.867], [5.933, 6.827, 24.632], [4.829, 10.196, 17.153], [2.209, 6.244, 16.319], [1.194, 3.512, 11.61], [9.45, 8.926, 17.276], [2.009, 9.933, 14.548], [5.096, 8.953, 13.041], [7.623, 2.346, 14.586], [3.679, 5.198, 14.604], [0.589, 2.064, 16.571], [2.3, 0.443, 17.986], [7.932, 4.531, 15.708], [1.788, 5.677, 14.681], [2.7, 0.951, 15.318], [8.911, 0.316, 13.809], [2.207, 5.65, 12.761], [9.577, 0.477, 16.163], [9.501, 3.626, 17.15], [9.138, 6.615, 16.087], [5.57, 8.181, 15.534], [5.551, 1.684, 13.125], [0.674, 10.415, 13.453], [4.641, 6.155, 16.666], [7.468, 7.738, 18.859]]}, "structure_after_r2SCAN": {"cell_angstrom": [10.5, 10.5, 30.0], "elements": "Si Si O O O Si O Si Si O O Si O O Si O O O O O O Si O O Si Si Si Si O O O Si O O O O Si O Si O O O O O Si O O O Si O O Si O Si O O Si O O O Si O Si O O O O O Si O Si O Hf O Hf O O O O O O O O O Hf Hf Hf Hf O O O O O O O Hf Hf Hf O O O O O Hf Hf O O O O Hf O Hf O O O Hf O Hf Hf O Hf O O Hf O O O O Hf Hf Hf O Hf O O O O O Hf O Hf O O O O O O Pm W Pm O O Pm O Pm W O Pm O O O O O O O Pm O", "tags": "11010011101110000100101101000010011000100000001101111100010111110011101111111111112121212122211211222122222122221212212212121221212111212111122211111111111111111111111", "positions_angstrom": [[6.366, 9.668, 15.948], [5.698, 7.524, 9.595], [6.332, 1.3, 5.309], [1.324, 4.175, 14.885], [5.314, 8.679, 8.516], [4.929, 1.329, 6.163], [4.098, 2.285, 11.102], [8.223, 3.369, 10.603], [9.726, 7.169, 14.623], [9.841, 3.925, 7.036], [6.805, 2.657, 10.911], [6.55, 1.782, 14.435], [0.176, 5.985, 11.468], [1.359, 10.039, 5.556], [8.41, 9.022, 7.503], [3.289, 8.158, 5.736], [5.456, 6.79, 6.532], [8.381, 4.681, 11.548], [3.045, 9.826, 7.749], [9.927, 9.384, 7.074], [4.488, 6.601, 10.105], [8.284, 3.799, 7.498], [1.671, 1.203, 10.767], [6.695, 0.097, 14.597], [10.483, 0.13, 6.201], [9.129, 6.086, 11.833], [7.74, 1.018, 6.083], [6.879, 6.454, 7.227], [4.402, 2.863, 6.243], [0.426, 1.409, 7.071], [9.48, 2.318, 10.927], [3.821, 6.833, 6.515], [3.861, 0.31, 5.472], [5.264, 4.297, 12.305], [6.442, 5.333, 14.532], [8.003, 7.577, 6.898], [0.567, 2.962, 7.462], [3.082, 6.84, 7.993], [0.614, 2.448, 10.597], [7.867, 2.301, 7.07], [8.279, 9.181, 9.095], [9.19, 0.723, 5.33], [6.716, 6.516, 8.846], [3.444, 5.372, 5.889], [4.472, 10.071, 8.522], [1.948, 3.514, 6.888], [5.747, 2.369, 15.672], [4.043, 10.457, 10.024], [2.856, 9.693, 6.118], [8.963, 6.307, 13.445], [5.35, 6.898, 12.7], [3.438, 5.796, 9.169], [6.363, 8.436, 10.768], [5.315, 5.488, 13.402], [8.104, 3.951, 9.09], [0.556, 2.949, 9.08], [3.469, 4.04, 6.838], [0.835, 6.975, 14.311], [7.447, 10.14, 6.865], [7.604, 9.684, 16.962], [5.459, 2.788, 11.815], [3.483, 10.551, 12.503], [1.53, 5.141, 11.497], [9.339, 8.717, 14.707], [3.98, 4.497, 8.343], [5.157, 0.792, 7.696], [2.199, 5.377, 10.056], [8.23, 9.83, 11.858], [3.256, 0.874, 11.142], [7.414, 4.981, 6.802], [8.001, 8.795, 10.678], [8.639, 7.334, 10.964], [8.105, 6.933, 20.295], [1.363, 8.419, 18.674], [4.658, 1.554, 20.332], [3.418, 8.595, 14.127], [7.31, 10.591, 19.868], [4.888, 10.277, 19.573], [10.083, 0.526, 19.75], [3.117, 3.381, 17.088], [6.808, 4.897, 17.208], [5.13, 2.482, 18.603], [2.974, 9.81, 24.409], [6.365, 5.603, 20.439], [2.971, 3.126, 22.884], [2.76, 4.263, 18.967], [6.471, 8.375, 22.889], [9.927, 3.991, 18.794], [4.722, 6.971, 22.403], [6.431, 2.725, 20.779], [9.973, 9.806, 24.414], [8.221, 9.493, 22.596], [2.971, 1.75, 24.356], [9.975, 7.714, 20.769], [1.172, 2.785, 18.713], [4.724, 0.46, 23.981], [8.391, 1.57, 20.296], [6.549, 4.144, 19.02], [2.972, 7.0, 24.359], [1.222, 9.493, 22.593], [1.225, 6.972, 22.402], [2.713, 0.347, 20.438], [1.222, 4.243, 22.591], [6.472, 3.126, 22.884], [8.223, 0.459, 23.982], [2.97, 4.558, 24.41], [8.22, 6.973, 22.403], [2.93, 5.716, 20.448], [4.721, 1.722, 22.4], [8.222, 5.71, 23.982], [1.224, 1.721, 22.398], [9.972, 3.126, 22.883], [8.157, 2.786, 18.757], [6.473, 4.554, 24.413], [6.381, 8.131, 20.674], [4.722, 5.71, 23.984], [8.223, 1.722, 22.399], [6.493, 9.246, 18.765], [1.223, 5.709, 23.981], [9.972, 6.996, 24.356], [1.151, 1.533, 20.296], [4.722, 4.244, 22.595], [3.043, 8.202, 20.691], [9.972, 8.376, 22.888], [10.034, 2.984, 20.762], [4.725, 9.496, 22.592], [9.972, 1.746, 24.352], [8.544, 5.26, 19.359], [2.973, 8.376, 22.886], [3.107, 9.495, 18.915], [1.223, 0.46, 23.98], [4.715, 7.933, 18.478], [4.682, 6.722, 20.208], [0.958, 5.393, 19.005], [6.471, 9.804, 24.418], [1.55, 9.352, 15.844], [9.973, 4.556, 24.411], [3.054, 2.948, 20.58], [4.248, 1.736, 16.886], [4.598, 5.188, 18.653], [1.309, 7.075, 20.176], [6.473, 1.744, 24.351], [8.223, 4.244, 22.594], [6.469, 6.995, 24.358], [5.223, 10.308, 16.913], [2.647, 6.24, 16.291], [1.162, 3.569, 11.623], [9.891, 9.101, 17.093], [2.344, 10.013, 14.424], [5.358, 9.014, 12.997], [8.044, 2.345, 14.276], [4.049, 5.357, 14.486], [1.059, 2.196, 16.414], [2.726, 0.644, 17.806], [8.265, 4.501, 15.527], [2.151, 5.695, 14.658], [3.039, 1.065, 15.157], [9.26, 0.273, 13.802], [2.434, 5.618, 12.715], [10.033, 0.61, 15.99], [9.926, 3.687, 16.882], [9.376, 6.518, 16.034], [5.931, 8.256, 15.333], [5.696, 1.789, 13.067], [0.946, 10.406, 13.372], [5.096, 6.241, 16.438], [8.124, 8.01, 18.673]]}, "notes_on_the_results": {"known_limit": "Where our DFT code holds a lanthanide's 4f shell in the core, it uses pslibrary's PAW files with an added f projector. That projector was set by agreement with VASP, so a repeat in VASP isn't wholly independent. "}, "run_times": ["melt and quench of 2 cells with the learned potential PET-MAD, 64 runs (167 atoms): 3,200 to 5,192 s each on 4 vCPUs (AMD EPYC, Intel Xeon).", "r²SCAN relaxation in our DFT code, 128 runs (167 atoms): 168 to 844 s each on 16 vCPUs (AMD EPYC, Intel Xeon).", "HSE06 single point in our DFT code, 4 runs (167 atoms): 476 to 1,114 s each on 16 vCPUs (AMD EPYC, Intel Xeon)."]}